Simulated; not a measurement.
{"formula": "FeRhPt14", "space_group": "Amm2", "property": "magnetic ground state among collinear orders", "method": {"name": "r²SCAN", "program": "dft", "known_error": "On metals of V to Ni other than oxides and halides in our tests, it told rightly whether a magnet has a net moment or is an antiferromagnet in 82 of 96, made strong magnets' net moments 14% too large on average, and gave moments to 13 of 22 that have no magnetic order. Its competing phases and elements may have used any of our builds. Put on one zero, their energies agreed within 0.13 meV per atom in nine of ten, but about one magnetic run in fifty ended in another state."}, "notes": ["The moments are spins alone, and a site's is that within a sphere whose radius is about 0.4 of its atom's shortest bond.", "A label such as Pt1 counts that element's sites, in the structure's order.", "The values with spin–orbit coupling rest on a further run, with no atom moved and the spins started along c. All the others leave it out.", "Moments that are too large can reverse the polarisation's sign, as they do in iron.", "r²SCAN puts the magnetic metals Cr, Fe and Co too low in energy beside many of their compounds, so one that has been made can seem unstable, most of all where that element is among its competing phases.", "In our tests r²SCAN made most magnetic metals' net moments too large, a few by over half. A weak moment can be several times too large, and even a large one may not be real.", "The magnetic orders were compared without spin–orbit coupling, which is strong on Rh, and can change which is lowest."], "caution": "Some of these results are doubtful; see the notes after them.", "structure": {"cell": {"a": 9.154, "b": 5.521, "c": 9.579}, "sites": [["Fe", "2a", 0, 0, 0], ["Rh", "2a", 0, 0, 0.499], ["Pt", "2b", 0.5, 0, 0.1659], ["Pt", "2b", 0.5, 0, 0.6662], ["Pt", "4c", 0.2437, 0, 0.8355], ["Pt", "4c", 0.2476, 0, 0.3346], ["Pt", "4d", 0, 0.2488, 0.2513], ["Pt", "4e", 0.5, 0.2497, 0.9163], ["Pt", "8f", 0.2416, 0.2487, 0.0827]], "relaxed_in": "r²SCAN", "starting_structure": "a calculated one from the Alexandria database"}, "values": {"magnetic_order": "ferromagnetic", "kind_of_order_is_decided_in_this_method": true, "net_moment_μB_per_formula_unit": 9.37, "magnetisation_T": 0.45, "site_moments_μB": {"Fe": 3.56, "Rh": 1.07, "Pt1": 0.26, "Pt2": 0.21, "Pt3": 0.36, "Pt4": 0.37, "Pt5": 0.42, "Pt6": 0.33, "Pt7": 0.39}, "spin_polarisation_at_fermi_level_percent": -4, "with_spin_orbit": {"sizes_of_spin_moments_μB": {"Fe": 3.55, "Rh": 0.89, "Pt": {"from": 0.12, "to": 0.33}}, "net_spin_moment_μB_per_formula_unit": 7.67}, "without_it_on_the_same_k_points": {"sizes_of_spin_moments_μB": {"Fe": 3.56, "Rh": 1.05, "Pt": {"from": 0.2, "to": 0.41}}, "net_spin_moment_μB_per_formula_unit": 9.06}, "list_of_orders": [{"order": "parallel spins", "energy_meV_per_magnetic_atom": 0}, {"order": "spins opposed in none of the Fe–Fe pairs at 5.53 Å and half at 9.16 Å", "energy_meV_per_magnetic_atom": 43}, {"order": "spins opposed in none of the Fe–Fe pairs at 5.53 Å and all at 9.16 Å", "energy_meV_per_magnetic_atom": 46}, {"order": "spins opposed in 2/3 of the Fe–Fe pairs at 5.53 Å and none at 9.16 Å", "energy_meV_per_magnetic_atom": 84}]}, "ground_state": {"method": "r²SCAN", "program": "dft", "energy_above_hull_meV_per_atom": 48}, "notes_on_the_results": {"notes": ["By their coarse meshes of k-points, the list's energies can be several meV off.", "The polarisation is averaged over about 0.1 eV, and is negative since it favours the minority spin.", "This is the lowest state found from nine collinear starts. The list's distances and energies, per Fe, are from rougher runs with fewer k-points, on the structure relaxed from parallel spins. With the two compared states relaxed and with the full k-points, the best other state of short period (spins opposed in none of the pairs at 5.53 Å and all at 9.16 Å) lies 45 meV per Fe higher. An order that turns over less often, as with two layers up and two down, or unevenly, as with one spin in four, lies closer to parallel spins, at +43 meV per Fe in the rougher runs, but isn't counted as the best other state. The list leaves out further states, from +90 up."]}}